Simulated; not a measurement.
{"formula": "Ba4As2O", "space_group": "I4/mmm", "property": "band gap under pressure", "method": {"name": "r²SCAN+rVV10, from cells of slightly less and more volume with the shape and atoms relaxed, at 0 K", "program": "dft", "known_error": "In our tests of r²SCAN on nine mostly stiff crystals without moments, the gap's dE/d ln V was on average 1.0 eV from the measured one and its dE/dP 7 meV per GPa, though a soft crystal's error per GPa can be many times that."}, "caution": "The crystal's structure or ground state is in some doubt; see the notes after the results.", "values": {"gap_slope_with_pressure_meV_per_GPa": -36.2, "gap_slope_with_log_volume_eV": 1.6, "least_direct_gap_slope_with_log_volume_eV": 1.6, "hydrostatic_bulk_modulus_GPa": 44.2}, "structure": {"cell": {"a": 5.134, "c": 17.242}, "sites": [["Ba", "4c", 0, 0.5, 0], ["Ba", "4e", 0, 0, 0.175], ["As", "4e", 0, 0, 0.364], ["O", "2a", 0, 0, 0]], "relaxed_in": "r²SCAN+rVV10", "starting_structure": "a calculated one from the Materials Project"}, "ground_state": {"method": "r²SCAN+rVV10", "program": "dft", "energy_above_hull_meV_per_atom": 0, "band_gap_eV": 0.94, "magnetic_order": "none"}, "notes_on_the_results": {"notes": ["With 2% less and more volume (steps of 0.02 in ln V), and the shape and atoms relaxed, the pressure changes by +0.92 and −0.85 GPa, which is a bulk modulus of 44.2 GPa. Each 1% of volume changes a by 0.32% and c by 0.36%.", "The r²SCAN+rVV10 gap changes by −33 meV when squeezed and by +31 meV when stretched, so dE/d ln V is 1.60 eV and dE/dP is −36.2 meV per GPa.", "The gap stays direct, so the least direct gap has nearly the same slope.", "The remaining notes are on the crystal's structure and ground state.", "At its size, the gap in r²SCAN+rVV10 is typically 20 to 40% too narrow, by our tests, and can be under half the real one."]}, "run_times": {"this_property": ["r²SCAN+rVV10 relaxation in a fixed cell, 5 runs (7 atoms, 200 k-points): from 9 s (1 step) to 25 s (3 steps) on 16 vCPUs (AMD EPYC), summing to 87 s.", "r²SCAN+rVV10 single point with band energies, 3 runs (7 atoms, 100 k-points, bands at 29 k-points): 9 to 28 s each on 4 vCPUs, summing to 64 s.", "Together these used 27 vCPU-minutes."]}}